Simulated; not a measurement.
{"formula": "CdGa4As4S", "space_group": "R3m", "property": "point defect", "of": {"defect": "S on As's site", "site": ["As", "3a", 0, 0, 0.0521]}, "method": {"name": "r²SCAN supercell at one k-point, searched from several starting structures in PBEsol, corrected for its size, and set against HSE06's band edges", "program": "VASP 6.6.1, with our DFT code for the band edges and the permittivity, and pydefect 0.10.1 for the correction", "known_error": "This sort of defect wasn't checked systematically, but donors' levels deeper than 0.1 eV were 0.4 eV from measured ones on average, and anion vacancies' 0.6 eV; formation energies were 0.5 eV off for Schottky and Frenkel pairs, nearly all in halides, and a like calculation of neutral oxygen vacancies was 0.8 eV off."}, "notes": ["Only the nearest neighbours are listed, so longer bonds may be left out."], "caution": "Some of these results are doubtful; see the notes after them.", "values": {"host_band_gap_eV": 1.24, "stable_charges": [1, 0], "transition_levels": [{"charges": "+1/0", "above_valence_band_eV": 1.23, "below_conduction_band_eV": 0.01, "kind": "shallow donor"}], "formation_energy_with_fermi_level_at_valence_band_top_eV": {"+1": -0.36, "0": 0.87}, "formation_energy_with_fermi_level_in_mid_gap_eV": 0.25, "growth_for_these_energies": {"favours_the_defect": "most", "chemical_potentials_from_elements_at_0_K_eV": {"S": -1.19, "As": -0.54}, "in_equilibrium_with": ["the phases into which the crystal would decompose, in its place", "solid CdS from the Materials Project", "solid GaS from the Materials Project"]}, "opposite_growth": {"chemical_potentials_from_elements_at_0_K_eV": {"S": -1.39, "As": -0.11}, "in_equilibrium_with": ["the phases into which the crystal would decompose, in its place", "solid GaAs from the Materials Project", "solid Cd₃As₂ from the Materials Project", "solid CdAs₂ from the Materials Project"], "adds_to_formation_energy_eV": 0.63}}, "structure": {"cell": {"a": 4.02, "c": 49.762}, "sites": [["Cd", "3a", 0, 0, 0], ["Ga", "3a", 0, 0, 0.1997], ["Ga", "3a", 0, 0, 0.4016], ["Ga", "3a", 0, 0, 0.5984], ["Ga", "3a", 0, 0, 0.8006], ["As", "3a", 0, 0, 0.0521], ["As", "3a", 0, 0, 0.2492], ["As", "3a", 0, 0, 0.4512], ["As", "3a", 0, 0, 0.8502], ["S", "3a", 0, 0, 0.6447]], "relaxed_in": "r²SCAN", "starting_structure": "a calculated one from the Materials Project"}, "ground_state": {"method": "r²SCAN", "program": "our DFT code", "energy_above_hull_meV_per_atom": 7, "magnetic_order": "none"}, "notes_on_the_results": {"notes": ["Charges from +1 to −1 were calculated, in a supercell of 70 atoms whose images lie 10.6 Å apart. There, at one mean-value k-point, away from Γ, VASP relaxed eleven defect structures with PBEsol, and then, with r²SCAN, the best at each charge that the defect held. A relaxation stops, often at its first step in the second functional, once it is predicted to gain under 4 meV more in the first or 8 meV in the second, and that gain is counted. One that runs out of steps may have up to 50 meV left. The size correction (after Kumagai and Oba) uses a static permittivity of 12.7 to 13.0 by axis. Of three sites it is on the one that is lowest at a charge of +1, by 0.26 and 0.37 eV in PBEsol. Its other charges were started only there, and on another site its levels may differ. Of the four sites that As has, only three were calculated.", "Aligned by the mean electrostatic potential, HSE06's valence-band top lies 0.17 eV below r²SCAN's, and its conduction-band bottom 0.22 eV above r²SCAN's, whose gap is 0.85 eV with the supercell's settings. Unless it is said below, a deep level stays put while those edges move, so its depth changes by that edge's shift.", "The level (+1/0) is shallow: no deeper state of its electron was found by a search that began in PBEsol, and a hydrogen-like model with a calculated band mass of 0.08 free-electron masses binds it by under 0.01 eV.", "At a charge of +1, it has 3 Ga at 2.48 Å and 1 Cd at 2.61 Å, where As had 3 Ga at 2.46 Å and 1 Cd at 2.59 Å.", "These energies put the crystal 7 meV per atom above its competing phases of other formulas, which is within the functional's error, so it is taken as level with them, which narrows the chemical potentials' range or fixes them.", "At a charge of −1 the extra electrons spread widely from each of the search's usual starting structures that settled in PBEsol, whose conduction band lies too low. So four distorted starting structures were relaxed again at a k-point where that band lies 0.49 eV higher. The lowest structure that kept those electrons localised was relaxed in r²SCAN at the usual k-point, and kept them there too.", "With the Fermi level at the valence-band top, the formation energy is 3.61 eV at a charge of −1. By these runs that charge is never stable, and in a larger cell the defect may not keep it.", "With the Fermi level less than 0.36 eV above the valence-band top its energy is below zero, so it would form until it had pushed the Fermi level back.", "The remaining notes are on the crystal's structure and ground state.", "At its size, the gap in r²SCAN is typically 20 to 40% too narrow, by our tests, and can be under half the real one."]}, "run_times": {"this_property": ["Our DFT code, r²SCAN single point (10 atoms, 49 k-points): 11 s on 4 vCPUs (AMD EPYC).", "Our DFT code, HSE06 single point (10 atoms, 100 k-points): 47 min on 16 vCPUs (AMD EPYC).", "Our DFT code, r²SCAN single point with band energies (10 atoms, 100 k-points, bands at 4 k-points): 13 s on 4 vCPUs (AMD EPYC).", "Our DFT code, r²SCAN DFPT Γ-point phonons, permittivity and Born charges with their ground state (10 atoms, 121 k-points, 484-point k-mesh for the density and further k-points of its own for the field's response): 3.7 min on 16 vCPUs (AMD EPYC).", "pydefect, finite-size charge corrections, 11 runs: 2 to 3 s each on 4 vCPUs, summing to 27 s.", "Its runs, timed or not, include those on the perfect crystal, and any on an element, but not those behind its hull of competing phases."]}}